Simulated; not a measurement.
{"formula": "NiRh2Pt6", "space_group": "C2/m", "property": "Bader charges", "method": {"name": "r²SCAN, with Bader's analysis of the density", "program": "our DFT code", "known_error": "In our tests on over 100 crystals, our DFT code's and VASP's mean charges of an element differed by 0.01 e in the median, and by about 0.3 e at most, in perchlorates, where our DFT code's match a calculation with all the electrons."}, "notes": ["A Bader charge is not an oxidation state: in a salt it's usually smaller, and in an alloy it also counts how the atoms share the space.", "Our own script averages the atoms' charges, and gives any maximum of the density on a bond between two like atoms of a non-metal or metalloid to those atoms.", "Electrons between the atoms, as in an electride, count as an atom's unless the density has a maximum there.", "The values leave out spin–orbit coupling.", "The remaining notes are on the crystal's structure and ground state.", "The magnetic orders were compared without spin–orbit coupling, which is strong on Rh, and can change which is lowest.", "r²SCAN can give a metal moments that are too large, or that the real one lacks, and can choose the wrong order."], "values": {"mean_charges_e": {"Ni": 0.55, "Rh": 0.22, "Pt": -0.17}, "mean_basin_volumes_Å3": {"Ni": 10.0, "Rh": 13.5, "Pt": 15.7}}, "structure": {"cell": {"a": 8.685, "b": 3.875, "c": 8.21, "beta": 108.22}, "sites": [["Ni", "2a", 0, 0, 0], ["Rh", "4i", 0.3351, 0, 0.4469], ["Pt", "4i", 0.0012, 0, 0.3297], ["Pt", "4i", 0.3333, 0, 0.1089], ["Pt", "4i", 0.3339, 0, 0.7778]], "relaxed_in": "r²SCAN", "starting_structure": "a calculated one from the Alexandria database"}, "ground_state": {"method": "r²SCAN", "program": "our DFT code", "energy_above_hull_meV_per_atom": 17, "magnetic_order": "ferromagnetic"}, "run_times": {"this_property": ["Our DFT code, r²SCAN single point with Bader charges (9 atoms, 784 k-points, spin-polarised): 1.8 min on 16 vCPUs (AMD EPYC)."]}}